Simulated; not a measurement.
{"series": "Loss of tBu from Y(tBu)Z2 as a radical, in the gas", "what_changes": "the ligand Z, which stays", "about": "These values are gathered from the members' own records, and the series may have further members that aren't given here. A pair of members is compared in the methods that have both. The methods disagree on it if two put it in opposite orders, each by more than any stated margin, and it's otherwise too close to tell if one is within that margin. Signs are counted likewise. A percentage is null where the mean size is within the margin. Agreement between methods doesn't show that they're right.", "quantities": [{"quantity": "the reaction's enthalpy at 298 K, in kJ/mol", "methods_and_checks": ["Single points, in Gaussian bases, on PBE0-D3(BJ) structures, with shared vibrational and spin–orbit terms. CCSD(T) is in a triple-zeta basis, with MP2's correction to quadruple zeta. A member may never have been made. The check that follows covers only the members that are marked as within it. On 30 measured transition metals' bond enthalpies (nearly all to F, Cl or methyl, and none of them to Zr or Hf), ωB97M-V is off by a mean of 18 kJ/mol (4.8%), and passes the marks that were set beforehand."], "members": [{"member": "YCp2(tBu) (Z = Cp)", "note": "The DFT code warned of YCp2 in CCSD(T) (large singles), so that method's value is less sure.", "ωB97M-V": 248.4, "PBE0-D3(BJ)": 223.7, "r²SCAN-D4": 215.9, "ωB97M(2)": 240.5, "CCSD(T)": 249.2}, {"member": "Y(tBu)3 (Z = tBu, tert-butyl)", "ωB97M-V": 247.7, "PBE0-D3(BJ)": 223.5, "r²SCAN-D4": 211.5, "ωB97M(2)": 238.9, "CCSD(T)": 246.9}, {"member": "Y(tBu)Cl2 (Z = Cl)", "ωB97M-V": 248.1, "PBE0-D3(BJ)": 232.0, "r²SCAN-D4": 224.1, "ωB97M(2)": 241.6, "CCSD(T)": 250.7}], "agreement": {"margin": 4.0, "all methods": {"on_each_member's_sign": {"agree": 3, "disagree": 0}, "on_each_pair's_order": {"agree": 0, "disagree": 0, "too_close_to_tell": 3}}, "PBE0-D3(BJ) against ωB97M-V": {"on_each_member's_sign": {"agree": 3, "disagree": 0}, "on_each_pair's_order": {"agree": 0, "disagree": 0, "too_close_to_tell": 3}, "mean_difference": -21.7, "mean_absolute_difference_as_percent_of_the_mean_size": 8.7, "mean_absolute_difference_in_changes_between_members_as_percent_of_their_mean_size": null}, "r²SCAN-D4 against ωB97M-V": {"on_each_member's_sign": {"agree": 3, "disagree": 0}, "on_each_pair's_order": {"agree": 0, "disagree": 0, "too_close_to_tell": 3}, "mean_difference": -30.9, "mean_absolute_difference_as_percent_of_the_mean_size": 12.5, "mean_absolute_difference_in_changes_between_members_as_percent_of_their_mean_size": null}, "ωB97M(2) against ωB97M-V": {"on_each_member's_sign": {"agree": 3, "disagree": 0}, "on_each_pair's_order": {"agree": 0, "disagree": 0, "too_close_to_tell": 3}, "mean_difference": -7.73, "mean_absolute_difference_as_percent_of_the_mean_size": 3.1, "mean_absolute_difference_in_changes_between_members_as_percent_of_their_mean_size": null}, "CCSD(T) against ωB97M-V": {"on_each_member's_sign": {"agree": 3, "disagree": 0}, "on_each_pair's_order": {"agree": 0, "disagree": 0, "too_close_to_tell": 3}, "mean_difference": 0.867, "mean_absolute_difference_as_percent_of_the_mean_size": 0.6, "mean_absolute_difference_in_changes_between_members_as_percent_of_their_mean_size": null}}}, {"quantity": "the length of the bond that breaks, in Å", "methods_and_checks": ["Relaxed in PBE0-D3(BJ), in the DFT code. On 33 measured gas-phase bond lengths, PBE0-D3(BJ) is off by a mean of 0.009 Å (0.5%), and passes the marks that were set beforehand."], "members": [{"member": "YCp2(tBu) (Z = Cp)", "PBE0-D3(BJ)": 2.396}, {"member": "Y(tBu)3 (Z = tBu, tert-butyl)", "PBE0-D3(BJ)": 2.335}, {"member": "Y(tBu)Cl2 (Z = Cl)", "PBE0-D3(BJ)": 2.288}]}]}